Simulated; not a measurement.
{"material": "amorphous In₄₆Zn₃₅Sn₁₉ oxide", "nominal_atomic_percent": {"In": 19.01, "O": 58.68, "Sn": 7.85, "Zn": 14.46}, "how_its_cells_were_made": "The learned potential PET-MAD-S 1.6 cooled 6 melts of about 102 atoms (starting temperature 3100 to 3900 K) at 68 to 85 K/ps, with its pressure corrected to DFT's, to 45% of their starting temperature, and then to 300 K in a few ps. VASP, in r²SCAN+rVV10 without spin, then relaxed each glass's atoms and volume at 0 K. Springs kept the hot anions from pairing. So fast a quench leaves more disorder than a real glass has, and the composition may really crystallise or unmix.", "cell": "Number 2 of 6. One cell's values scatter about the glass's.", "atoms_in_the_cell": {"In": 18, "O": 57, "Sn": 8, "Zn": 14}, "structure": {"method": "A learned potential's quench, last relaxed in r²SCAN+rVV10 by our DFT code.", "cubic_cell_side_angstrom": 10.753, "positions_angstrom": {"In": [[6.79, 10.34, 3.67], [3.3, 2.14, 0.98], [8.42, 3.07, 8.18], [8.71, 0.42, 6.39], [2.9, 4.45, 9.17], [1.0, 3.68, 3.59], [3.35, 9.89, 8.92], [7.08, 7.6, 5.37], [6.44, 9.99, 8.28], [0.46, 7.68, 9.43], [0.52, 2.15, 9.58], [3.31, 7.15, 0.46], [1.62, 0.67, 4.15], [9.37, 9.12, 2.33], [8.76, 3.77, 1.09], [6.29, 8.58, 0.47], [7.27, 4.06, 4.85], [3.82, 9.12, 5.62]], "O": [[0.22, 5.43, 4.38], [3.3, 10.25, 4.02], [7.4, 10.19, 10.17], [10.23, 9.28, 8.41], [1.75, 6.06, 10.21], [2.27, 8.28, 2.02], [0.0, 2.08, 4.58], [4.96, 7.43, 1.75], [9.94, 5.56, 1.43], [7.64, 6.03, 3.96], [1.86, 0.62, 8.9], [3.01, 0.09, 0.95], [9.45, 6.53, 9.38], [1.14, 3.66, 8.14], [2.04, 1.04, 6.17], [7.87, 7.84, 1.55], [4.6, 5.62, 9.99], [10.53, 10.22, 5.66], [2.77, 7.31, 5.0], [0.49, 6.41, 7.51], [3.52, 6.06, 7.57], [7.86, 1.13, 4.67], [0.34, 10.55, 2.69], [4.46, 2.67, 9.89], [6.95, 7.69, 9.12], [1.86, 3.35, 0.03], [8.97, 7.12, 6.21], [3.76, 3.47, 7.49], [8.31, 9.01, 4.15], [4.87, 8.7, 7.4], [10.47, 2.85, 1.97], [2.71, 4.15, 5.13], [10.62, 0.62, 0.04], [2.02, 8.81, 10.17], [10.57, 7.78, 3.52], [4.77, 0.48, 8.17], [2.54, 2.35, 3.0], [6.54, 3.93, 8.75], [5.97, 6.17, 6.62], [7.75, 9.37, 6.86], [7.25, 2.54, 0.28], [8.36, 0.3, 2.15], [10.33, 8.76, 0.49], [9.65, 3.6, 9.78], [5.74, 10.3, 1.82], [2.21, 9.1, 7.18], [10.01, 1.31, 7.82], [8.8, 4.05, 6.38], [5.63, 8.87, 4.59], [4.57, 8.42, 9.95], [5.77, 3.23, 6.04], [7.11, 5.25, 0.89], [2.19, 5.33, 2.41], [4.71, 3.56, 1.61], [7.22, 1.38, 7.76], [8.14, 3.32, 3.13], [5.21, 5.05, 4.11]], "Sn": [[5.39, 2.38, 7.96], [5.82, 3.99, 10.72], [9.33, 1.68, 3.24], [1.17, 10.03, 0.88], [4.43, 4.85, 6.01], [5.23, 6.94, 8.4], [1.62, 6.94, 3.45], [0.8, 10.64, 7.35]], "Zn": [[8.56, 6.59, 0.29], [2.04, 7.09, 6.78], [6.21, 6.16, 2.57], [9.36, 10.17, 9.96], [9.9, 8.5, 5.27], [9.41, 6.09, 3.24], [6.96, 0.79, 0.8], [3.8, 4.02, 3.25], [3.95, 9.55, 2.35], [8.65, 7.79, 8.02], [2.06, 2.89, 6.56], [10.6, 5.02, 8.76], [10.06, 5.5, 6.14], [0.93, 4.88, 0.87]]}}, "density": {"method": "The volume that VASP's r²SCAN+rVV10 gave after the learned potential's quench.", "known_error": "It was 4% from the measured density (root mean square) in 45 oxide glasses and dense films.", "g_per_cm3": 6.47}, "thermal_conductivity": {"method": "Calculated by the harmonic theory of Allen and Feldman, in r²SCAN+rVV10 without spin, by our plane-wave PAW DFT code. That relaxed the cell's atoms again at its volume, to 0.003 eV/Å, and found its force constants by perturbation theory, at 500 eV and Γ. They were interpolated to 4×4×4 wavevectors, with the long-ranged forces of the Born charges. A mode's diffusivity sums its couplings to the others by the heat flux, and we gave that sum's delta function a Gaussian's standard deviation of 1 meV, which is four spacings of the lower half of the modes. The modes have Bose–Einstein statistics, and the structure is frozen at every temperature. Anharmonicity, the long free paths of sound waves, any electrons' heat and a film's interfaces are left out.", "known_error": "It usually reads low, and it failed its check on films. For about 55 bulk oxide glasses at room temperature, it gave a median 0.8 of the measured value, and 0.65 to 1.1 for eight in ten. About a quarter of those were measured as diffusivities, which we multiplied by our own heat capacities. For 19 oxide and nitride films the median was 0.8 too, but that range was 0.5 to 1.6, and it predicted the changes between one laboratory's films no better than assuming none. In–Zn and In–Ga–Zn oxides read 0.45 to 0.75, and no oxide of Hf or Zr could be checked. Other temperatures are nearly unchecked, and the cold values can be much lower still, as Si₃N₄'s was at 100 K.", "cautions": ["Some of these results are doubtful; see the notes after them."], "at_300_k_w_per_m_k": 0.783, "along_x_y_and_z_at_300_k_w_per_m_k": [0.845, 0.752, 0.752], "by_temperature_w_per_m_k": {"100 K": 0.431, "150 K": 0.57, "200 K": 0.668, "250 K": 0.736, "300 K": 0.783, "400 K": 0.839, "500 K": 0.87, "600 K": 0.887}, "notes_on_the_results": {"cautions": ["In this cell, the Bragg reflections are near or over our limit for a glass, so there may be some crystalline order."]}}, "dielectric_response": {"method": "Perturbation theory in r²SCAN+rVV10 by our DFT code, on a shifted 2×2×2 mesh, with the ions' part from the harmonic modes at Γ. One soft mode can dominate that part in a cell.", "known_error": "These weren't themselves checked against measurements. In 356 oxide cells both constants were a median 2% above those of a method in VASP, whose static constant erred by about 25% against measured oxides. That one was 1.6 to 1.8 times too high for five of nine films with much La or Zr, and only 0.4 to 0.6 of the four highest measured constants, those of Nb₂O₅, SrTa₂O₆, LaLuO₃ and a bismuth borate.", "electronic_dielectric_constant": 4.36, "static_dielectric_constant": 14.3, "mean_born_charges_e": {"In": 3.25, "O": -2.11, "Sn": 3.94, "Zn": 2.16}}, "run_times": ["r²SCAN+rVV10 relaxation, perturbation theory with a field and Allen–Feldman sums in our DFT code (97 atoms): 666 s on 16 vCPUs (AMD EPYC)."]}